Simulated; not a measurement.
{"formula": "KNH2", "space_group": "P2_1/m", "property": "band gap under pressure", "method": {"name": "r²SCAN+rVV10, from cells of slightly less and more volume with the shape and atoms relaxed, at 0 K", "program": "dft", "known_error": "In our tests of r²SCAN on nine mostly stiff crystals without moments, the gap's dE/d ln V was on average 1.0 eV from the measured one and its dE/dP 7 meV per GPa, though a soft crystal's error per GPa can be many times that."}, "notes": ["Its molecules, chains or layers are only weakly bound to one another, so the modulus, and any slope per GPa, is rough.", "The remaining notes are on the crystal's structure and ground state.", "The gap in r²SCAN+rVV10 is typically 20 to 30% too narrow, by our tests."], "caution": "The crystal's structure or ground state is in some doubt; see the notes after the results.", "structure": {"cell": {"a": 4.508, "b": 3.71, "c": 6.1, "beta": 95.49}, "sites": [["K", "2e", 0.2229, 0.25, 0.3088], ["N", "2e", 0.275, 0.25, 0.7665], ["H", "4f", 0.3028, 0.0377, 0.874]], "relaxed_in": "r²SCAN+rVV10", "starting_structure": "a measured one from the Crystallography Open Database"}, "values": {"gap_slope_with_pressure_meV_per_GPa": 137, "gap_slope_with_log_volume_eV": -2.84, "least_direct_gap_slope_with_log_volume_eV": -3.16, "hydrostatic_bulk_modulus_GPa": 20.7}, "ground_state": {"method": "r²SCAN+rVV10", "program": "dft", "energy_above_hull_meV_per_atom": 0, "band_gap_eV": 2.74, "magnetic_order": "none"}, "notes_on_the_results": {"notes": ["With 2% less and more volume (steps of 0.02 in ln V), and the shape and atoms relaxed, the pressure changes by +0.43 and −0.39 GPa, which is a bulk modulus of 20.7 GPa. Each 1% of volume changes a by 0.30%, b by 0.36% and c by 0.35%, and the angles too.", "The r²SCAN+rVV10 gap changes by +57 meV when squeezed and by −56 meV when stretched, so dE/d ln V is −2.84 eV and dE/dP is 136.9 meV per GPa.", "The least direct gap changes by +64 meV when squeezed and by −62 meV when stretched, so its dE/d ln V is −3.16 eV and its dE/dP is 152.2 meV per GPa.", "The remaining notes are on the crystal's structure and ground state.", "Its volume ends 8% smaller than in the measured structure from which it began. The calculation leaves out thermal and zero-point expansion.", "Learned potentials relaxed some other structures of this formula and put them higher, and DFT didn't calculate them, so one may still be lower."]}, "run_times": {"this_property": ["r²SCAN+rVV10 relaxation in a fixed cell, 7 runs (8 atoms, 350 k-points): from 6 s (1 step) to 9 s (5 steps) on 16 vCPUs (AMD EPYC), summing to 54 s.", "r²SCAN+rVV10 single point with band energies, 3 runs (8 atoms, 90 k-points): from 7 s (bands at 93 k-points) to 7 s (bands at 91 k-points) on 4 vCPUs (AMD EPYC), summing to 21 s.", "Together these used 16 vCPU-minutes."]}}